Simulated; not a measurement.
{"material": "amorphous Ti₀.₈Ta₀.₂O₂.₁ on GaN", "family": "amorphous insulators on GaN and silicon carbide", "design": {"channel": "GaN", "host": "Ti", "guest": "Ta", "share": 0.2, "nitrogen": 0}, "what": "one periodic stack of amorphous Ti₀.₈Ta₀.₂O₂.₁ and GaN(0001), with two interfaces", "formula": "Ga120Ta6Ti24H18N120O72", "method": "Quenched from the melt with the learned potential PET-MAD, and partly relaxed in r²SCAN with the channel's inner planes held. The barriers use this stack's line-up, HSE06 edges for the channel, and dielectric-dependent PBE0 edges for the vibrating glass. The channel is two mirrored halves, whose backs are capped with hydrogen and face each other across a gap.", "check_against_measurements": {"summary": "Barriers for holes were compared with 18 photoemission values from three groups, mostly of simple oxides on GaN. A change of insulator within one group's values was 0.63 eV off, against 1.03 eV for predicting no change, but among the metal oxides alone it was hardly better than predicting no change. Barriers for electrons failed the same check (1.6 eV off, no better than no change), and oxynitrides, the interface's own dipole and the other properties are unchecked.", "properties": {"barrier for holes": {"bar": "missed, with an error in a change of 0.63 eV, where 0.5 was allowed and predicting no change gives 1.03", "least_change_taken_as_resolved": "0.65 eV"}}, "failed": {"barrier for electrons": "an error in a change of 1.63 eV, against a bar of 0.50 and 1.60 for predicting no change"}}, "known_limit": "Against 12 measured cases on GaN and SiC, ten of this method's conduction edges were within about 0.8 eV, as often high as low. MgO's was about 3 eV too low, and that of an oxide of Al and Ti 1.5 eV too high. So a change in the barrier for electrons between insulators was no better than predicting none.", "caveats": ["By our own rule, a cell is partly crystallised if its cations' strongest Bragg peak is over half a perfect crystal's. Glassy ones have 0.15 to 0.4 of it, and some lie between.", "The hybrid's gaps of these glasses can miss those of real films by about 2 eV either way. Silica's is 9.9 eV against a measured 8.9 (Afanas'ev and Stesmans, 2000), and MgO's barriers on GaN are 2.3 eV for holes and 0.1 for electrons, against a measured 1.2 and 2.8 (Supardan and colleagues, 2019)."], "against_photoemission": "This very pair wasn't compared. In the check's TiO₂ on GaN, the insulator's conduction edge over the channel's valence edge is 0.53 eV above one group's measured value, and the barrier for holes is 0.34 eV above one group's measured value. This design may miss by another amount.", "quench_ps": 14.1, "partly_crystallised": false, "strongest_bragg_peak_of_the_cations": 0.301, "barriers_ev": {"electrons": 1.015, "holes": 0.694}, "r2scan_gap_at_one_k_point_ev": 2.23, "largest_force_left_ev_angstrom": 0.047, "structure_from_learned_potential": {"lattice_angstrom": [[9.567, 5.524, 0.0], [-9.567, 5.524, 0.0], [0.0, 0.0, 43.446]], "sites_fractional": [["Ga", 0.9966, 0.5072, 0.6439], ["Ga", 0.1628, 0.839, 0.6464], ["Ga", 0.9956, 0.0027, 0.6471], ["Ga", 0.1667, 0.3348, 0.6465], ["Ga", 0.3243, 0.6607, 0.6441], ["Ga", 0.33, 0.1662, 0.6462], ["Ga", 0.4941, 0.495, 0.6445], ["Ga", 0.6598, 0.83, 0.6461], ["Ga", 0.4985, 0.9986, 0.6459], ["Ga", 0.6651, 0.3343, 0.6445], ["Ga", 0.8293, 0.6696, 0.6457], ["Ga", 0.8303, 0.1704, 0.6464], ["N", 0.1634, 0.6736, 0.6305], ["N", 0.3325, 0.0004, 0.6318], ["N", 0.1623, 0.1659, 0.6311], ["N", 0.3295, 0.4971, 0.6297], ["N", 0.4934, 0.8284, 0.6311], ["N", 0.4968, 0.3291, 0.6304], ["N", 0.6606, 0.6644, 0.6313], ["N", 0.8283, 0.0005, 0.6325], ["N", 0.6643, 0.1654, 0.6308], ["N", 0.8282, 0.5038, 0.6296], ["N", 0.9962, 0.8378, 0.631], ["N", 0.9996, 0.3384, 0.632], ["Ga", 0.1663, 0.6682, 0.5858], ["Ga", 0.3333, 0.0, 0.5865], ["Ga", 0.166, 0.1664, 0.5864], ["Ga", 0.3326, 0.4991, 0.5855], ["Ga", 0.4993, 0.8326, 0.5862], ["Ga", 0.4995, 0.3323, 0.5859], ["Ga", 0.666, 0.6663, 0.5862], ["Ga", 0.8332, 0.0002, 0.5867], ["Ga", 0.6665, 0.1664, 0.5861], ["Ga", 0.8324, 0.5007, 0.5855], ["Ga", 0.9997, 0.8342, 0.5863], ["Ga", 0.0004, 0.3339, 0.5865], ["N", 0.0, 0.5, 0.5713], ["N", 0.1667, 0.8333, 0.5713], ["N", 0.0, 0.0, 0.5713], ["N", 0.1667, 0.3333, 0.5713], ["N", 0.3333, 0.6667, 0.5713], ["N", 0.3333, 0.1667, 0.5713], ["N", 0.5, 0.5, 0.5713], ["N", 0.6667, 0.8333, 0.5713], ["N", 0.5, 0.0, 0.5713], ["N", 0.6667, 0.3333, 0.5713], ["N", 0.8333, 0.6667, 0.5713], ["N", 0.8333, 0.1667, 0.5713], ["Ga", 0.0, 0.5, 0.5262], ["Ga", 0.1667, 0.8333, 0.5262], ["Ga", 0.0, 0.0, 0.5262], ["Ga", 0.1667, 0.3333, 0.5262], ["Ga", 0.3333, 0.6667, 0.5262], ["Ga", 0.3333, 0.1667, 0.5262], ["Ga", 0.5, 0.5, 0.5262], ["Ga", 0.6667, 0.8333, 0.5262], ["Ga", 0.5, 0.0, 0.5262], ["Ga", 0.6667, 0.3333, 0.5262], ["Ga", 0.8333, 0.6667, 0.5262], ["Ga", 0.8333, 0.1667, 0.5262], ["N", 0.1667, 0.6667, 0.5115], ["N", 0.3333, 1.0, 0.5115], ["N", 0.1667, 0.1667, 0.5115], ["N", 0.3333, 0.5, 0.5115], ["N", 0.5, 0.8333, 0.5115], ["N", 0.5, 0.3333, 0.5115], ["N", 0.6667, 0.6667, 0.5115], ["N", 0.8333, 1.0, 0.5115], ["N", 0.6667, 0.1667, 0.5115], ["N", 0.8333, 0.5, 0.5115], ["N", 0.0, 0.8333, 0.5115], ["N", 1.0, 0.3333, 0.5115], ["Ga", 0.1667, 0.6667, 0.4665], ["Ga", 0.3333, 1.0, 0.4665], ["Ga", 0.1667, 0.1667, 0.4665], ["Ga", 0.3333, 0.5, 0.4665], ["Ga", 0.5, 0.8333, 0.4665], ["Ga", 0.5, 0.3333, 0.4665], ["Ga", 0.6667, 0.6667, 0.4665], ["Ga", 0.8333, 1.0, 0.4665], ["Ga", 0.6667, 0.1667, 0.4665], ["Ga", 0.8333, 0.5, 0.4665], ["Ga", 0.0, 0.8333, 0.4665], ["Ga", 1.0, 0.3333, 0.4665], ["N", 0.0, 0.5, 0.4517], ["N", 0.1667, 0.8333, 0.4517], ["N", 0.0, 0.0, 0.4517], ["N", 0.1667, 0.3333, 0.4517], ["N", 0.3333, 0.6667, 0.4517], ["N", 0.3333, 0.1667, 0.4517], ["N", 0.5, 0.5, 0.4517], ["N", 0.6667, 0.8333, 0.4517], ["N", 0.5, 0.0, 0.4517], ["N", 0.6667, 0.3333, 0.4517], ["N", 0.8333, 0.6667, 0.4517], ["N", 0.8333, 0.1667, 0.4517], ["Ga", 0.0, 0.5, 0.4067], ["Ga", 0.1667, 0.8333, 0.4067], ["Ga", 0.0, 0.0, 0.4067], ["Ga", 0.1667, 0.3333, 0.4067], ["Ga", 0.3333, 0.6667, 0.4067], ["Ga", 0.3333, 0.1667, 0.4067], ["Ga", 0.5, 0.5, 0.4067], ["Ga", 0.6667, 0.8333, 0.4067], ["Ga", 0.5, 0.0, 0.4067], ["Ga", 0.6667, 0.3333, 0.4067], ["Ga", 0.8333, 0.6667, 0.4067], ["Ga", 0.8333, 0.1667, 0.4067], ["N", 0.1667, 0.6667, 0.392], ["N", 0.3333, 1.0, 0.392], ["N", 0.1667, 0.1667, 0.392], ["N", 0.3333, 0.5, 0.392], ["N", 0.5, 0.8333, 0.392], ["N", 0.5, 0.3333, 0.392], ["N", 0.6667, 0.6667, 0.392], ["N", 0.8333, 1.0, 0.392], ["N", 0.6667, 0.1667, 0.392], ["N", 0.8333, 0.5, 0.392], ["N", 0.0, 0.8333, 0.392], ["N", 1.0, 0.3333, 0.392], ["H", 0.3333, 1.0, 0.3685], ["H", 0.1667, 0.1667, 0.3685], ["H", 0.3333, 0.5, 0.3685], ["H", 0.5, 0.8333, 0.3685], ["H", 0.6667, 0.6667, 0.3685], ["H", 0.6667, 0.1667, 0.3685], ["H", 0.8333, 0.5, 0.3685], ["H", 0.0, 0.8333, 0.3685], ["H", 1.0, 0.3333, 0.3685], ["Ga", 0.9925, 0.4951, 0.999], ["Ga", 0.1643, 0.8332, 0.0076], ["Ga", 0.997, 0.0021, 0.9988], ["Ga", 0.1635, 0.3335, 0.0015], ["Ga", 0.3355, 0.6663, 0.9997], ["Ga", 0.3321, 0.1694, 0.0005], ["Ga", 0.4965, 0.4996, 0.0011], ["Ga", 0.6658, 0.833, 0.0008], ["Ga", 0.4982, 0.0024, 0.9991], ["Ga", 0.6648, 0.3328, 0.9995], ["Ga", 0.8308, 0.6675, 0.0006], ["Ga", 0.8331, 0.1671, 0.9997], ["N", 0.1642, 0.6641, 0.013], ["N", 0.3307, 0.0014, 0.0153], ["N", 0.164, 0.1646, 0.015], ["N", 0.3298, 0.4998, 0.0159], ["N", 0.4992, 0.837, 0.0143], ["N", 0.4996, 0.3338, 0.0151], ["N", 0.6637, 0.6652, 0.0155], ["N", 0.831, 0.9998, 0.015], ["N", 0.6654, 0.1661, 0.0146], ["N", 0.8299, 0.5009, 0.0147], ["N", 0.9992, 0.8365, 0.0154], ["N", 0.9982, 0.3343, 0.0156], ["Ga", 0.1663, 0.6641, 0.0599], ["Ga", 0.335, 0.002, 0.0606], ["Ga", 0.1662, 0.166, 0.0597], ["Ga", 0.333, 0.4997, 0.0601], ["Ga", 0.5004, 0.8343, 0.0594], ["Ga", 0.5007, 0.3339, 0.0598], ["Ga", 0.666, 0.6663, 0.06], ["Ga", 0.8331, 0.0003, 0.0596], ["Ga", 0.6671, 0.1668, 0.0593], ["Ga", 0.8326, 0.4998, 0.0595], ["Ga", 0.9983, 0.8342, 0.0606], ["Ga", 0.9996, 0.3331, 0.0599], ["N", 0.0, 0.5, 0.0745], ["N", 0.1667, 0.8333, 0.0745], ["N", 0.0, 0.0, 0.0745], ["N", 0.1667, 0.3333, 0.0745], ["N", 0.3333, 0.6667, 0.0745], ["N", 0.3333, 0.1667, 0.0745], ["N", 0.5, 0.5, 0.0745], ["N", 0.6667, 0.8333, 0.0745], ["N", 0.5, 0.0, 0.0745], ["N", 0.6667, 0.3333, 0.0745], ["N", 0.8333, 0.6667, 0.0745], ["N", 0.8333, 0.1667, 0.0745], ["Ga", 0.0, 0.5, 0.1196], ["Ga", 0.1667, 0.8333, 0.1196], ["Ga", 0.0, 0.0, 0.1196], ["Ga", 0.1667, 0.3333, 0.1196], ["Ga", 0.3333, 0.6667, 0.1196], ["Ga", 0.3333, 0.1667, 0.1196], ["Ga", 0.5, 0.5, 0.1196], ["Ga", 0.6667, 0.8333, 0.1196], ["Ga", 0.5, 0.0, 0.1196], ["Ga", 0.6667, 0.3333, 0.1196], ["Ga", 0.8333, 0.6667, 0.1196], ["Ga", 0.8333, 0.1667, 0.1196], ["N", 0.1667, 0.6667, 0.1343], ["N", 0.3333, 1.0, 0.1343], ["N", 0.1667, 0.1667, 0.1343], ["N", 0.3333, 0.5, 0.1343], ["N", 0.5, 0.8333, 0.1343], ["N", 0.5, 0.3333, 0.1343], ["N", 0.6667, 0.6667, 0.1343], ["N", 0.8333, 1.0, 0.1343], ["N", 0.6667, 0.1667, 0.1343], ["N", 0.8333, 0.5, 0.1343], ["N", 0.0, 0.8333, 0.1343], ["N", 1.0, 0.3333, 0.1343], ["Ga", 0.1667, 0.6667, 0.1793], ["Ga", 0.3333, 1.0, 0.1793], ["Ga", 0.1667, 0.1667, 0.1793], ["Ga", 0.3333, 0.5, 0.1793], ["Ga", 0.5, 0.8333, 0.1793], ["Ga", 0.5, 0.3333, 0.1793], ["Ga", 0.6667, 0.6667, 0.1793], ["Ga", 0.8333, 1.0, 0.1793], ["Ga", 0.6667, 0.1667, 0.1793], ["Ga", 0.8333, 0.5, 0.1793], ["Ga", 0.0, 0.8333, 0.1793], ["Ga", 1.0, 0.3333, 0.1793], ["N", 0.0, 0.5, 0.1941], ["N", 0.1667, 0.8333, 0.1941], ["N", 0.0, 0.0, 0.1941], ["N", 0.1667, 0.3333, 0.1941], ["N", 0.3333, 0.6667, 0.1941], ["N", 0.3333, 0.1667, 0.1941], ["N", 0.5, 0.5, 0.1941], ["N", 0.6667, 0.8333, 0.1941], ["N", 0.5, 0.0, 0.1941], ["N", 0.6667, 0.3333, 0.1941], ["N", 0.8333, 0.6667, 0.1941], ["N", 0.8333, 0.1667, 0.1941], ["Ga", 0.0, 0.5, 0.2391], ["Ga", 0.1667, 0.8333, 0.2391], ["Ga", 0.0, 0.0, 0.2391], ["Ga", 0.1667, 0.3333, 0.2391], ["Ga", 0.3333, 0.6667, 0.2391], ["Ga", 0.3333, 0.1667, 0.2391], ["Ga", 0.5, 0.5, 0.2391], ["Ga", 0.6667, 0.8333, 0.2391], ["Ga", 0.5, 0.0, 0.2391], ["Ga", 0.6667, 0.3333, 0.2391], ["Ga", 0.8333, 0.6667, 0.2391], ["Ga", 0.8333, 0.1667, 0.2391], ["N", 0.1667, 0.6667, 0.2538], ["N", 0.3333, 1.0, 0.2538], ["N", 0.1667, 0.1667, 0.2538], ["N", 0.3333, 0.5, 0.2538], ["N", 0.5, 0.8333, 0.2538], ["N", 0.5, 0.3333, 0.2538], ["N", 0.6667, 0.6667, 0.2538], ["N", 0.8333, 1.0, 0.2538], ["N", 0.6667, 0.1667, 0.2538], ["N", 0.8333, 0.5, 0.2538], ["N", 0.0, 0.8333, 0.2538], ["N", 1.0, 0.3333, 0.2538], ["H", 0.3333, 1.0, 0.2773], ["H", 0.1667, 0.1667, 0.2773], ["H", 0.3333, 0.5, 0.2773], ["H", 0.5, 0.8333, 0.2773], ["H", 0.6667, 0.6667, 0.2773], ["H", 0.6667, 0.1667, 0.2773], ["H", 0.8333, 0.5, 0.2773], ["H", 0.0, 0.8333, 0.2773], ["H", 1.0, 0.3333, 0.2773], ["O", 0.6689, 0.1015, 0.7994], ["O", 0.9531, 0.4662, 0.9582], ["Ti", 0.3128, 0.1341, 0.8701], ["Ti", 0.1296, 0.0005, 0.7128], ["O", 0.9257, 0.7892, 0.9016], ["Ti", 0.6585, 0.5022, 0.7658], ["O", 0.952, 0.2911, 0.9076], ["O", 0.9782, 0.1502, 0.8426], ["O", 0.1744, 0.1716, 0.7976], ["O", 0.2118, 0.5879, 0.8348], ["O", 0.6448, 0.5349, 0.8563], ["O", 0.859, 0.7144, 0.9602], ["O", 0.4627, 0.0242, 0.9587], ["O", 0.8487, 0.1928, 0.6893], ["Ti", 0.9839, 0.6751, 0.7112], ["O", 0.9673, 0.5402, 0.6845], ["O", 0.5132, 0.9785, 0.6873], ["O", 0.3378, 0.0761, 0.8337], ["O", 0.6512, 0.8195, 0.6889], ["O", 0.0119, 0.3458, 0.7987], ["Ti", 0.2635, 0.0644, 0.795], ["Ta", 0.3227, 0.3334, 0.9334], ["O", 0.8712, 0.0096, 0.9053], ["Ti", 0.9873, 0.7735, 0.7822], ["Ti", 0.5335, 0.9803, 0.8875], ["O", 0.8399, 0.5317, 0.7356], ["O", 0.8534, 0.1841, 0.9579], ["O", 0.1595, 0.3013, 0.6891], ["Ti", 0.8194, 0.3681, 0.7132], ["O", 0.9243, 0.6643, 0.856], ["Ti", 0.4983, 0.1632, 0.9329], ["O", 0.057, 0.8974, 0.814], ["O", 0.6684, 0.6674, 0.9116], ["O", 0.4714, 0.6156, 0.848], ["O", 0.8412, 0.7098, 0.6876], ["Ti", 0.5543, 0.8936, 0.7166], ["Ti", 0.8366, 0.0181, 0.8635], ["O", 0.1414, 0.6887, 0.731], ["O", 0.6902, 0.3791, 0.7868], ["O", 0.4696, 0.4951, 0.9591], ["Ti", 0.9979, 0.2167, 0.7124], ["O", 0.6812, 0.0321, 0.8622], ["Ti", 0.1026, 0.5346, 0.8014], ["Ta", 0.8291, 0.3328, 0.9297], ["O", 0.5142, 0.3706, 0.7408], ["O", 0.6711, 0.6528, 0.7381], ["Ti", 0.6657, 0.9484, 0.7823], ["O", 0.9699, 0.8339, 0.7382], ["Ti", 0.9918, 0.1693, 0.9294], ["O", 0.0137, 0.6343, 0.7934], ["O", 0.2307, 0.6, 0.7708], ["O", 0.1355, 0.858, 0.6886], ["Ti", 0.3929, 0.7315, 0.8321], ["Ti", 0.4586, 0.4655, 0.8705], ["Ti", 0.3152, 0.8162, 0.7617], ["O", 0.2568, 0.5891, 0.6826], ["Ti", 0.6398, 0.6574, 0.8202], ["O", 0.4058, 0.056, 0.8959], ["Ta", 0.215, 0.5502, 0.7239], ["O", 0.8385, 0.996, 0.7965], ["O", 0.3729, 0.6753, 0.9587], ["O", 0.4563, 0.4472, 0.6848], ["O", 0.3023, 0.1521, 0.6884], ["O", 0.3534, 0.1993, 0.958], ["O", 0.3813, 0.5075, 0.9068], ["O", 0.5301, 0.8403, 0.9106], ["O", 0.6888, 0.3369, 0.6859], ["O", 0.7141, 0.9197, 0.7416], ["Ta", 0.0072, 0.1725, 0.7968], ["O", 0.7965, 0.6884, 0.7929], ["O", 0.3963, 0.7372, 0.7294], ["O", 0.8162, 0.8463, 0.8504], ["O", 0.3576, 0.8275, 0.8011], ["O", 0.1624, 0.2145, 0.9097], ["O", 0.805, 0.4649, 0.9048], ["O", 0.4058, 0.8473, 0.8611], ["O", 0.7211, 0.2339, 0.7405], ["O", 0.1341, 0.0016, 0.8737], ["O", 0.2136, 0.1449, 0.7386], ["O", 0.3391, 0.309, 0.8533], ["Ti", 0.7913, 0.6046, 0.8869], ["Ti", 0.7758, 0.7964, 0.7175], ["O", 0.4283, 0.1509, 0.7776], ["O", 0.5088, 0.9648, 0.7539], ["O", 0.4454, 0.3049, 0.9046], ["Ti", 0.9866, 0.8489, 0.8554], ["Ta", 0.3576, 0.3251, 0.7166], ["Ta", 0.5106, 0.6836, 0.9319], ["O", 0.9835, 0.1639, 0.7519], ["O", 0.5418, 0.5182, 0.7956], ["O", 0.9716, 0.0024, 0.9568], ["O", 0.163, 0.3118, 0.9597], ["Ti", 0.6125, 0.1957, 0.7748], ["O", 0.2956, 0.4398, 0.7367], ["O", 0.2034, 0.9037, 0.7674], ["O", 0.5763, 0.7875, 0.8062], ["Ti", 0.8425, 0.8278, 0.9339], ["O", 0.653, 0.1632, 0.9128], ["O", 0.9927, 0.0217, 0.6922], ["O", 0.6588, 0.3095, 0.9571], ["O", 0.6687, 0.8068, 0.9587], ["O", 0.0211, 0.3975, 0.7245]]}, "structure_after_r2scan": {"lattice_angstrom": [[9.567, 5.524, 0.0], [-9.567, 5.524, 0.0], [0.0, 0.0, 43.446]], "sites_fractional": [["Ga", 0.9991, 0.506, 0.6438], ["Ga", 0.1659, 0.8379, 0.6459], ["Ga", 0.9984, 0.0017, 0.647], ["Ga", 0.1686, 0.3337, 0.6461], ["Ga", 0.3269, 0.6599, 0.6442], ["Ga", 0.3324, 0.166, 0.6454], ["Ga", 0.4967, 0.4944, 0.6447], ["Ga", 0.6631, 0.8295, 0.6462], ["Ga", 0.5022, 0.9984, 0.6462], ["Ga", 0.6673, 0.334, 0.6444], ["Ga", 0.8327, 0.6691, 0.6456], ["Ga", 0.8333, 0.1704, 0.6463], ["N", 0.166, 0.6724, 0.6304], ["N", 0.3359, 0.0, 0.6317], ["N", 0.1642, 0.165, 0.6308], ["N", 0.3321, 0.4965, 0.6298], ["N", 0.4963, 0.8278, 0.6313], ["N", 0.4993, 0.3291, 0.6302], ["N", 0.6635, 0.6639, 0.6314], ["N", 0.8312, 0.0006, 0.6325], ["N", 0.667, 0.1655, 0.6308], ["N", 0.831, 0.5034, 0.6296], ["N", 0.9992, 0.8375, 0.6308], ["N", 0.0021, 0.3379, 0.6317], ["Ga", 0.1667, 0.6681, 0.5858], ["Ga", 0.3339, 0.0, 0.5865], ["Ga", 0.1661, 0.1662, 0.5862], ["Ga", 0.333, 0.499, 0.5856], ["Ga", 0.4996, 0.8326, 0.5863], ["Ga", 0.4999, 0.3325, 0.5858], ["Ga", 0.6663, 0.6662, 0.5863], ["Ga", 0.8335, 0.0002, 0.5868], ["Ga", 0.6668, 0.1664, 0.5861], ["Ga", 0.8327, 0.5008, 0.5855], ["Ga", 1.0, 0.8342, 0.5862], ["Ga", 0.0007, 0.3339, 0.5864], ["N", 0.0, 0.5, 0.5713], ["N", 0.1667, 0.8333, 0.5713], ["N", 0.0, 0.0, 0.5713], ["N", 0.1667, 0.3333, 0.5713], ["N", 0.3333, 0.6667, 0.5713], ["N", 0.3333, 0.1667, 0.5713], ["N", 0.5, 0.5, 0.5713], ["N", 0.6667, 0.8333, 0.5713], ["N", 0.5, 0.0, 0.5713], ["N", 0.6667, 0.3333, 0.5713], ["N", 0.8333, 0.6667, 0.5713], ["N", 0.8333, 0.1667, 0.5713], ["Ga", 0.0, 0.5, 0.5262], ["Ga", 0.1667, 0.8333, 0.5262], ["Ga", 0.0, 0.0, 0.5262], ["Ga", 0.1667, 0.3333, 0.5262], ["Ga", 0.3333, 0.6667, 0.5262], ["Ga", 0.3333, 0.1667, 0.5262], ["Ga", 0.5, 0.5, 0.5262], ["Ga", 0.6667, 0.8333, 0.5262], ["Ga", 0.5, 0.0, 0.5262], ["Ga", 0.6667, 0.3333, 0.5262], ["Ga", 0.8333, 0.6667, 0.5262], ["Ga", 0.8333, 0.1667, 0.5262], ["N", 0.1667, 0.6667, 0.5115], ["N", 0.3333, 1.0, 0.5115], ["N", 0.1667, 0.1667, 0.5115], ["N", 0.3333, 0.5, 0.5115], ["N", 0.5, 0.8333, 0.5115], ["N", 0.5, 0.3333, 0.5115], ["N", 0.6667, 0.6667, 0.5115], ["N", 0.8333, 1.0, 0.5115], ["N", 0.6667, 0.1667, 0.5115], ["N", 0.8333, 0.5, 0.5115], ["N", 0.0, 0.8333, 0.5115], ["N", 1.0, 0.3333, 0.5115], ["Ga", 0.1667, 0.6667, 0.4665], ["Ga", 0.3333, 1.0, 0.4665], ["Ga", 0.1667, 0.1667, 0.4665], ["Ga", 0.3333, 0.5, 0.4665], ["Ga", 0.5, 0.8333, 0.4665], ["Ga", 0.5, 0.3333, 0.4665], ["Ga", 0.6667, 0.6667, 0.4665], ["Ga", 0.8333, 1.0, 0.4665], ["Ga", 0.6667, 0.1667, 0.4665], ["Ga", 0.8333, 0.5, 0.4665], ["Ga", 0.0, 0.8333, 0.4665], ["Ga", 1.0, 0.3333, 0.4665], ["N", 0.0, 0.5, 0.4517], ["N", 0.1667, 0.8333, 0.4517], ["N", 0.0, 0.0, 0.4517], ["N", 0.1667, 0.3333, 0.4517], ["N", 0.3333, 0.6667, 0.4517], ["N", 0.3333, 0.1667, 0.4517], ["N", 0.5, 0.5, 0.4517], ["N", 0.6667, 0.8333, 0.4517], ["N", 0.5, 0.0, 0.4517], ["N", 0.6667, 0.3333, 0.4517], ["N", 0.8333, 0.6667, 0.4517], ["N", 0.8333, 0.1667, 0.4517], ["Ga", 0.0, 0.5, 0.4067], ["Ga", 0.1667, 0.8333, 0.4067], ["Ga", 0.0, 0.0, 0.4067], ["Ga", 0.1667, 0.3333, 0.4067], ["Ga", 0.3333, 0.6667, 0.4067], ["Ga", 0.3333, 0.1667, 0.4067], ["Ga", 0.5, 0.5, 0.4067], ["Ga", 0.6667, 0.8333, 0.4067], ["Ga", 0.5, 0.0, 0.4067], ["Ga", 0.6667, 0.3333, 0.4067], ["Ga", 0.8333, 0.6667, 0.4067], ["Ga", 0.8333, 0.1667, 0.4067], ["N", 0.1667, 0.6667, 0.392], ["N", 0.3333, 1.0, 0.392], ["N", 0.1667, 0.1667, 0.392], ["N", 0.3333, 0.5, 0.392], ["N", 0.5, 0.8333, 0.392], ["N", 0.5, 0.3333, 0.392], ["N", 0.6667, 0.6667, 0.392], ["N", 0.8333, 1.0, 0.392], ["N", 0.6667, 0.1667, 0.392], ["N", 0.8333, 0.5, 0.392], ["N", 0.0, 0.8333, 0.392], ["N", 1.0, 0.3333, 0.392], ["H", 0.3333, 1.0, 0.3685], ["H", 0.1667, 0.1667, 0.3685], ["H", 0.3333, 0.5, 0.3685], ["H", 0.5, 0.8333, 0.3685], ["H", 0.6667, 0.6667, 0.3685], ["H", 0.6667, 0.1667, 0.3685], ["H", 0.8333, 0.5, 0.3685], ["H", 0.0, 0.8333, 0.3685], ["H", 1.0, 0.3333, 0.3685], ["Ga", 0.9963, 0.4955, 0.999], ["Ga", 0.167, 0.8336, 0.0069], ["Ga", 0.0007, 0.0021, 0.9991], ["Ga", 0.1671, 0.3336, 0.0012], ["Ga", 0.3397, 0.6668, 0.999], ["Ga", 0.3352, 0.1693, 0.0004], ["Ga", 0.5002, 0.4995, 0.0011], ["Ga", 0.6698, 0.8331, 0.0006], ["Ga", 0.5012, 0.0024, 0.999], ["Ga", 0.6682, 0.3325, 0.9992], ["Ga", 0.8344, 0.6676, 0.0006], ["Ga", 0.8367, 0.1671, 0.9995], ["N", 0.1683, 0.665, 0.0128], ["N", 0.3337, 0.0014, 0.0152], ["N", 0.1676, 0.1652, 0.015], ["N", 0.3334, 0.5003, 0.0156], ["N", 0.5029, 0.8369, 0.0141], ["N", 0.5031, 0.3336, 0.015], ["N", 0.6672, 0.6654, 0.0155], ["N", 0.8345, 0.0, 0.0149], ["N", 0.6688, 0.1662, 0.0145], ["N", 0.8332, 0.5006, 0.0146], ["N", 0.0021, 0.8366, 0.0156], ["N", 0.0017, 0.3343, 0.0154], ["Ga", 0.1668, 0.6642, 0.0597], ["Ga", 0.3351, 0.002, 0.0604], ["Ga", 0.1665, 0.1662, 0.0596], ["Ga", 0.3332, 0.4997, 0.0599], ["Ga", 0.5008, 0.8343, 0.0592], ["Ga", 0.5012, 0.3339, 0.0597], ["Ga", 0.6664, 0.6663, 0.0599], ["Ga", 0.8334, 0.0004, 0.0595], ["Ga", 0.6674, 0.1668, 0.0592], ["Ga", 0.8327, 0.4996, 0.0594], ["Ga", 0.9988, 0.8343, 0.0605], ["Ga", 0.0, 0.333, 0.0597], ["N", 0.0, 0.5, 0.0745], ["N", 0.1667, 0.8333, 0.0745], ["N", 0.0, 0.0, 0.0745], ["N", 0.1667, 0.3333, 0.0745], ["N", 0.3333, 0.6667, 0.0745], ["N", 0.3333, 0.1667, 0.0745], ["N", 0.5, 0.5, 0.0745], ["N", 0.6667, 0.8333, 0.0745], ["N", 0.5, 0.0, 0.0745], ["N", 0.6667, 0.3333, 0.0745], ["N", 0.8333, 0.6667, 0.0745], ["N", 0.8333, 0.1667, 0.0745], ["Ga", 0.0, 0.5, 0.1196], ["Ga", 0.1667, 0.8333, 0.1196], ["Ga", 0.0, 0.0, 0.1196], ["Ga", 0.1667, 0.3333, 0.1196], ["Ga", 0.3333, 0.6667, 0.1196], ["Ga", 0.3333, 0.1667, 0.1196], ["Ga", 0.5, 0.5, 0.1196], ["Ga", 0.6667, 0.8333, 0.1196], ["Ga", 0.5, 0.0, 0.1196], ["Ga", 0.6667, 0.3333, 0.1196], ["Ga", 0.8333, 0.6667, 0.1196], ["Ga", 0.8333, 0.1667, 0.1196], ["N", 0.1667, 0.6667, 0.1343], ["N", 0.3333, 1.0, 0.1343], ["N", 0.1667, 0.1667, 0.1343], ["N", 0.3333, 0.5, 0.1343], ["N", 0.5, 0.8333, 0.1343], ["N", 0.5, 0.3333, 0.1343], ["N", 0.6667, 0.6667, 0.1343], ["N", 0.8333, 1.0, 0.1343], ["N", 0.6667, 0.1667, 0.1343], ["N", 0.8333, 0.5, 0.1343], ["N", 0.0, 0.8333, 0.1343], ["N", 1.0, 0.3333, 0.1343], ["Ga", 0.1667, 0.6667, 0.1793], ["Ga", 0.3333, 1.0, 0.1793], ["Ga", 0.1667, 0.1667, 0.1793], ["Ga", 0.3333, 0.5, 0.1793], ["Ga", 0.5, 0.8333, 0.1793], ["Ga", 0.5, 0.3333, 0.1793], ["Ga", 0.6667, 0.6667, 0.1793], ["Ga", 0.8333, 1.0, 0.1793], ["Ga", 0.6667, 0.1667, 0.1793], ["Ga", 0.8333, 0.5, 0.1793], ["Ga", 0.0, 0.8333, 0.1793], ["Ga", 1.0, 0.3333, 0.1793], ["N", 0.0, 0.5, 0.1941], ["N", 0.1667, 0.8333, 0.1941], ["N", 0.0, 0.0, 0.1941], ["N", 0.1667, 0.3333, 0.1941], ["N", 0.3333, 0.6667, 0.1941], ["N", 0.3333, 0.1667, 0.1941], ["N", 0.5, 0.5, 0.1941], ["N", 0.6667, 0.8333, 0.1941], ["N", 0.5, 0.0, 0.1941], ["N", 0.6667, 0.3333, 0.1941], ["N", 0.8333, 0.6667, 0.1941], ["N", 0.8333, 0.1667, 0.1941], ["Ga", 0.0, 0.5, 0.2391], ["Ga", 0.1667, 0.8333, 0.2391], ["Ga", 0.0, 0.0, 0.2391], ["Ga", 0.1667, 0.3333, 0.2391], ["Ga", 0.3333, 0.6667, 0.2391], ["Ga", 0.3333, 0.1667, 0.2391], ["Ga", 0.5, 0.5, 0.2391], ["Ga", 0.6667, 0.8333, 0.2391], ["Ga", 0.5, 0.0, 0.2391], ["Ga", 0.6667, 0.3333, 0.2391], ["Ga", 0.8333, 0.6667, 0.2391], ["Ga", 0.8333, 0.1667, 0.2391], ["N", 0.1667, 0.6667, 0.2538], ["N", 0.3333, 1.0, 0.2538], ["N", 0.1667, 0.1667, 0.2538], ["N", 0.3333, 0.5, 0.2538], ["N", 0.5, 0.8333, 0.2538], ["N", 0.5, 0.3333, 0.2538], ["N", 0.6667, 0.6667, 0.2538], ["N", 0.8333, 1.0, 0.2538], ["N", 0.6667, 0.1667, 0.2538], ["N", 0.8333, 0.5, 0.2538], ["N", 0.0, 0.8333, 0.2538], ["N", 1.0, 0.3333, 0.2538], ["H", 0.3333, 1.0, 0.2773], ["H", 0.1667, 0.1667, 0.2773], ["H", 0.3333, 0.5, 0.2773], ["H", 0.5, 0.8333, 0.2773], ["H", 0.6667, 0.6667, 0.2773], ["H", 0.6667, 0.1667, 0.2773], ["H", 0.8333, 0.5, 0.2773], ["H", 0.0, 0.8333, 0.2773], ["H", 1.0, 0.3333, 0.2773], ["O", 0.7053, 0.1076, 0.7979], ["O", 0.9631, 0.4657, 0.9581], ["Ti", 0.3314, 0.1358, 0.8699], ["Ti", 0.1408, 0.0014, 0.7117], ["O", 0.9397, 0.791, 0.902], ["Ti", 0.6725, 0.5027, 0.7657], ["O", 0.964, 0.2907, 0.9076], ["O", 0.9896, 0.1479, 0.8419], ["O", 0.1932, 0.17, 0.7978], ["O", 0.2357, 0.5885, 0.8347], ["O", 0.6642, 0.5367, 0.8564], ["O", 0.8693, 0.7106, 0.9602], ["O", 0.4691, 0.0213, 0.9585], ["O", 0.8557, 0.1991, 0.6888], ["Ti", 0.9947, 0.6753, 0.7116], ["O", 0.9743, 0.5374, 0.6846], ["O", 0.5258, 0.9803, 0.6873], ["O", 0.3584, 0.0771, 0.8339], ["O", 0.6628, 0.8193, 0.6888], ["O", 0.036, 0.3471, 0.7984], ["Ti", 0.2829, 0.0631, 0.7952], ["Ta", 0.3326, 0.3323, 0.9333], ["O", 0.8851, 0.0096, 0.9054], ["Ti", 0.0059, 0.7711, 0.7826], ["Ti", 0.5482, 0.9799, 0.8876], ["O", 0.8499, 0.5302, 0.7353], ["O", 0.8608, 0.1816, 0.9578], ["O", 0.161, 0.2965, 0.6885], ["Ti", 0.8255, 0.3683, 0.7119], ["O", 0.9433, 0.6646, 0.8567], ["Ti", 0.5082, 0.1629, 0.933], ["O", 0.0759, 0.894, 0.8147], ["O", 0.681, 0.667, 0.9115], ["O", 0.4941, 0.6206, 0.8485], ["O", 0.8508, 0.7077, 0.6875], ["Ti", 0.5692, 0.8962, 0.7163], ["Ti", 0.8509, 0.0167, 0.8637], ["O", 0.1521, 0.6878, 0.7312], ["O", 0.7063, 0.3789, 0.7864], ["O", 0.4804, 0.4945, 0.9591], ["Ti", 0.0049, 0.2215, 0.7126], ["O", 0.6951, 0.0302, 0.8619], ["Ti", 0.1244, 0.5349, 0.8016], ["Ta", 0.84, 0.3312, 0.9298], ["O", 0.5259, 0.3727, 0.7409], ["O", 0.6874, 0.6554, 0.7387], ["Ti", 0.6928, 0.9494, 0.7817], ["O", 0.9843, 0.831, 0.7381], ["Ti", 0.0031, 0.1694, 0.9294], ["O", 0.0311, 0.6309, 0.7938], ["O", 0.2507, 0.6029, 0.7706], ["O", 0.1446, 0.8555, 0.6883], ["Ti", 0.415, 0.7345, 0.8324], ["Ti", 0.4784, 0.4697, 0.8706], ["Ti", 0.3349, 0.8182, 0.7621], ["O", 0.2629, 0.5882, 0.6828], ["Ti", 0.6617, 0.6606, 0.8203], ["O", 0.4204, 0.0562, 0.8959], ["Ta", 0.2249, 0.5514, 0.7242], ["O", 0.8649, 0.9879, 0.7945], ["O", 0.3829, 0.6744, 0.9583], ["O", 0.4614, 0.4446, 0.685], ["O", 0.3073, 0.1512, 0.6875], ["O", 0.3599, 0.197, 0.9581], ["O", 0.3941, 0.5064, 0.9067], ["O", 0.5444, 0.8378, 0.9102], ["O", 0.692, 0.3383, 0.6858], ["O", 0.7341, 0.9243, 0.7403], ["Ta", 0.0262, 0.1706, 0.7966], ["O", 0.8152, 0.687, 0.7933], ["O", 0.4095, 0.739, 0.7284], ["O", 0.8335, 0.8459, 0.8502], ["O", 0.3779, 0.8283, 0.8014], ["O", 0.1732, 0.2151, 0.9094], ["O", 0.819, 0.4628, 0.9045], ["O", 0.4206, 0.8492, 0.8613], ["O", 0.7309, 0.2324, 0.7396], ["O", 0.1517, 0.0054, 0.8734], ["O", 0.2303, 0.14, 0.7388], ["O", 0.3614, 0.3125, 0.8533], ["Ti", 0.809, 0.6058, 0.8871], ["Ti", 0.7911, 0.7983, 0.7173], ["O", 0.4472, 0.1468, 0.7772], ["O", 0.5277, 0.9637, 0.7542], ["O", 0.4574, 0.3021, 0.9056], ["Ti", 0.0048, 0.8498, 0.8559], ["Ta", 0.3676, 0.3231, 0.7172], ["Ta", 0.5217, 0.6817, 0.932], ["O", 0.0027, 0.1669, 0.7518], ["O", 0.5597, 0.5209, 0.7958], ["O", 0.9814, 0.001, 0.9569], ["O", 0.1727, 0.3128, 0.9594], ["Ti", 0.634, 0.1967, 0.7751], ["O", 0.3025, 0.4357, 0.7361], ["O", 0.2205, 0.9013, 0.7683], ["O", 0.5985, 0.7902, 0.8064], ["Ti", 0.8539, 0.8263, 0.9344], ["O", 0.6647, 0.1631, 0.9129], ["O", 0.9978, 0.0153, 0.692], ["O", 0.6676, 0.3089, 0.957], ["O", 0.6799, 0.8059, 0.9588], ["O", 0.0306, 0.3988, 0.7251]]}, "definitions": "The barrier for holes is the channel's valence edge less the insulator's, and that for electrons is the insulator's conduction edge less the channel's. By our own rule, the glass's valence edge passes over one filled level for every 20 anions, which in oxides usually puts it 0.2 to 0.7 eV under the highest, and with nitrogen can put it further. Its conduction edge passes over up to as many empty levels that are spread over fewer than ten atoms.", "run_times": ["r²SCAN and HSE06 on the channel's crystal (4 atoms): 11 s on 16 vCPUs (Intel Xeon).", "melt, quench and vibrations of the glass with PET-MAD, 6 runs (93 atoms): 1,829 to 2,070 s each on 4 vCPUs (AMD EPYC).", "r²SCAN relaxation of the glass in the DFT code, 6 runs (93 atoms): 192 to 493 s each on 16 vCPUs (AMD EPYC, Intel Xeon).", "levels of the glass in the DFT code, once with HSE06 and twice with dielectric-dependent PBE0, 6 runs (93 atoms): 245 to 669 s each on 16 vCPUs (AMD EPYC, Intel Xeon).", "melt and quench of the insulator on the channel with PET-MAD, 10 runs (270 atoms): 839 to 1,873 s each on 16 vCPUs (AMD EPYC, Intel Xeon).", "r²SCAN relaxation of the stack in the DFT code, 10 runs (360 atoms): 321 to 959 s each on 16 vCPUs (AMD EPYC, Intel Xeon)."]}